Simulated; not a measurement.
{"formula": "Cu8As", "space_group": "I4/mmm", "property": "relaxed structure and formation energy", "method": {"name": "r²SCAN", "program": "dft", "known_error": "On alloys and other crystals with few anions or none in our tests, it missed measured formation enthalpies by 0.05 eV per atom and volumes by 1.5% on average. Its competing phases and elements may have used any of our builds. Put on one zero, their energies agreed within 0.13 meV per atom in nine of ten, but about one magnetic run in fifty ended in another state."}, "notes": ["A learned potential took the relaxation's first steps, and DFT finished it. No distortion of lower symmetry was looked for, except any that an order of spins or orbitals brings, so the crystal may be unstable against one.", "The hull is built from a list of measured and predicted phases of these elements, in the same method. Most of those were relaxed by a learned potential and then loosely by DFT, which in a few left the potential's cell as it was.", "In our tests the cohesive energies of 22 transition metals missed by 0.4 eV per atom on average, and a compound carries its elements' errors in proportion.", "The states at the Fermi level are averaged over about 0.1 eV.", "A label such as Cu1 counts that element's sites, in the structure's order.", "The formation energy is relative to fcc Cu and black As (not its usual form).", "Our list of phases has no other structure of this formula, so none was compared."], "values": {"formation_energy_eV_per_atom": 0.026, "energy_above_hull_meV_per_atom": 28, "cohesive_energy_eV_per_atom": 3.75, "band_gap_eV": 0.0, "states_at_fermi_level_per_eV_per_atom": 0.32, "unenhanced_sommerfeld_coefficient_mJ_per_K2_per_mol_of_atoms": 0.74, "density_g_per_cm3": 8.98, "volume_Å3_per_atom": 11.99, "magnetic_order": "none", "dimensions_of_bonding": 3, "is_polar": false, "nearest_neighbours_Å": {"Cu–Cu": 2.51, "Cu–As": 2.59}, "neighbours": {"Cu1": "10 Cu at 2.53 to 2.61 Å and 2 As at 2.59 Å", "Cu2": "11 Cu (1 at 2.51, 6 at 2.54 and 4 at 2.58 Å) and 1 As at 2.59 Å", "As": "12 Cu at 2.59 Å [AsCu₁₂ cuboctahedron]"}, "lowest_mixture_of_other_formulas": [{"formula": "Cu", "share_of_atoms": 0.878}, {"formula": "CuAs10", "space_group": "P-1", "share_of_atoms": 0.122, "formation_energy_eV_per_atom": -0.011, "structure_is_by_analogy": true}], "energy_above_that_mixture_meV_per_atom": 28}, "structure": {"cell": {"a": 7.694, "c": 3.646}, "sites": [["Cu", "8h", 0.3304, 0.3304, 0], ["Cu", "8i", 0.3368, 0, 0], ["As", "2a", 0, 0, 0]], "relaxed_in": "r²SCAN", "before_relaxation": {"source": "a calculated one from the Alexandria database", "space_group": "I4/mmm", "cell": {"a": 7.784, "c": 3.703}, "sites": [["Cu", "8h", 0.3305, 0.3305, 0], ["Cu", "8i", 0.337, 0, 0], ["As", "2a", 0, 0, 0]]}}, "notes_on_the_results": {"notes": ["The relaxed crystal is itself among the listed phases, one from Alexandria.", "No lower state came from starting with parallel spins."]}, "run_times": {"relaxation_and_ground_state": ["The learned potential PET-MAD, first guess at the structure, which DFT may not use (9 atoms): 12 s on 4 vCPUs (Intel Xeon).", "r²SCAN single point, 5 runs (9 atoms): from 10 s (81 k-points, spin-polarised) to 19 s (1,029 k-points) on 4 vCPUs (Intel Xeon), summing to 75 s.", "r²SCAN relaxation, 2 runs (9 atoms): 57 s (360 k-points, 4 steps) and 2.9 min (1,029 k-points, 6 steps) on 4 vCPUs (AMD EPYC 7R43).", "r²SCAN single point with band energies (9 atoms, 375 k-points, bands at 229 k-points): 30 s on 4 vCPUs (Intel Xeon 6975P-C).", "Together these used 23 vCPU-minutes."]}}